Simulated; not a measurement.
{"formula": "Rb2NaCu2F7", "space_group": "I4/mmm", "property": "magnetic ground state among collinear orders", "method": {"name": "r²SCAN+U (U = 3 eV on Cu)", "program": "dft", "known_error": "It can choose the wrong order, or give one to a crystal that really has none, and on three antiferromagnets of divalent Cu in our tests, r²SCAN with a U made the strongest coupling 1.3 to 1.9 times the measured one. Its competing phases and elements may have used any of our builds. Put on one zero, their energies agreed within 0.13 meV per atom in nine of ten, but about one magnetic run in fifty ended in another state."}, "notes": ["The moments are spins alone, and a site's is that within a sphere whose radius is about 0.4 of its atom's shortest bond.", "A label such as F2 counts that element's sites, in the structure's order.", "In our tests on five chlorides and bromides, the gap in r²SCAN with a U was up to 1.5 eV too narrow. We have tested no fluoride, whose gap may be several eV too narrow."], "caution": "Some of these results are doubtful; see the notes after them.", "structure": {"cell": {"a": 4.141, "c": 20.704}, "sites": [["Rb", "4e", 0, 0, 0.1795], ["Na", "2a", 0, 0, 0], ["Cu", "4e", 0, 0, 0.4091], ["F", "2b", 0, 0, 0.5], ["F", "4e", 0, 0, 0.3171], ["F", "8g", 0, 0.5, 0.0859]], "relaxed_in": "r²SCAN+U (U = 3 eV on Cu)", "starting_structure": "a calculated one from the Alexandria database"}, "values": {"magnetic_order": "antiferromagnetic", "kind_of_order_is_decided_in_this_method": true, "net_moment_μB_per_formula_unit": 0.0, "site_moments_μB": {"Cu": [0.8, -0.8], "F2": [0.05, -0.05]}, "list_of_orders": [{"order": "the ground state's order (spins opposed in all of the Cu–Cu pairs at 3.78 Å, all at 4.14 Å and half at 7.21 Å)", "energy_meV_per_magnetic_atom": -30}, {"order": "spins opposed in all of the Cu–Cu pairs at 3.78 Å, half at 4.14 Å and half at 7.21 Å", "energy_meV_per_magnetic_atom": -30}, {"order": "spins opposed in all of the Cu–Cu pairs at 3.78 Å, none at 4.14 Å and none at 7.21 Å", "energy_meV_per_magnetic_atom": -27}, {"order": "spins opposed in all of the Cu–Cu pairs at 3.78 Å, none at 4.14 Å and all at 7.21 Å", "energy_meV_per_magnetic_atom": -27}, {"order": "parallel spins", "energy_meV_per_magnetic_atom": 0}]}, "ground_state": {"method": "r²SCAN+U", "program": "dft", "energy_above_hull_meV_per_atom": 68}, "notes_on_the_results": {"notes": ["By their coarse meshes of k-points, the list's energies can be several meV off.", "Spins are opposed in all of the Cu–Cu pairs at 3.76 Å and in all at 4.14 Å. The pairs that F bridges at over 140° are Cu–F–Cu at 3.76 Å (180°) and 4.14 Å (174°), all opposed.", "This is the lowest state found from nine collinear starts. The list's distances and energies, per Cu, are from rougher runs with fewer k-points, on the structure relaxed from parallel spins. With the two compared states relaxed and with the full k-points, this state lies 31 meV per Cu below parallel spins. In rougher runs, whose k-points may differ, another magnetic order lies only 2.8 meV per Cu above the one that is given, and has a gap in r²SCAN+U that is about 0.5 eV narrower. The list leaves out further states, from −4.1 up.", "The electrons with a U may settle in several states, and this is the lowest that a search found in this cell."]}}